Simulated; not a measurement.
{"formula": "CsCuAlF6", "space_group": "Pnma", "property": "relaxed structure and formation energy", "method": {"name": "r²SCAN+U (U = 3 eV on Cu)", "program": "dft", "known_error": "On oxides, oxysalts and halides of mono- and divalent Cu in our tests, each left out of the fit of its elements' energies, it missed measured formation enthalpies by 0.02 eV per atom on average. Its competing phases and elements may have used one too. Put on one zero, their energies agreed within 0.13 meV per atom in nine of ten, but about one magnetic run in fifty ended in another state."}, "notes": ["A learned potential took the relaxation's first steps, and DFT finished it. No distortion of lower symmetry was looked for, except any that an order of spins or orbitals brings, so the crystal may be unstable against one.", "The hull is built from a list of measured and predicted phases of these elements, in the same method. Most of those were relaxed by a learned potential and then loosely by DFT, which in a few left the potential's cell as it was.", "The energies of the metals with a U, and of O₂, F₂ and Cl₂, each have a shift that is fitted to measured formation enthalpies.", "A label such as F1 counts that element's sites, in the structure's order.", "The formation energy is relative to bcc Cs, Cu's fitted energy, fcc Al and F₂'s fitted energy.", "In our tests on five chlorides and bromides, the gap in r²SCAN with a U was up to 1.5 eV too narrow. We have tested no fluoride, whose gap may be several eV too narrow.", "r²SCAN+U can choose the wrong magnetic order, or give one to a crystal that really has none."], "caution": "Some of these results are doubtful; see the notes after them.", "structure": {"cell": {"a": 6.992, "b": 7.141, "c": 10.173}, "sites": [["Cs", "4c", 0.0114, 0.25, 0.3711], ["Cu", "4c", 0.2215, 0.25, 0.743], ["Al", "4a", 0, 0, 0], ["F", "4c", 0.0355, 0.25, 0.0381], ["F", "4c", 0.4669, 0.25, 0.8236], ["F", "8d", 0.1499, 0.0208, 0.8577], ["F", "8d", 0.2064, 0.553, 0.0975]], "relaxed_in": "r²SCAN+U (U = 3 eV on Cu)", "before_relaxation": {"source": "a calculated one from the Materials Project", "space_group": "Pnma", "cell": {"a": 7.193, "b": 7.204, "c": 10.315}, "sites": [["Cs", "4c", 0.0152, 0.25, 0.3713], ["Cu", "4c", 0.2265, 0.25, 0.7416], ["Al", "4a", 0, 0, 0], ["F", "4c", 0.0224, 0.25, 0.0417], ["F", "4c", 0.4714, 0.25, 0.8248], ["F", "8d", 0.1536, 0.0278, 0.8619], ["F", "8d", 0.2018, 0.5474, 0.1015]]}}, "values": {"formation_energy_eV_per_atom": -3.105, "energy_above_hull_meV_per_atom": 0, "band_gap_eV": 2.97, "gap_is_direct": true, "least_direct_gap_eV": 2.97, "density_g_per_cm3": 4.41, "volume_Å3_per_atom": 14.11, "magnetic_order": "antiferromagnetic", "kind_of_order_is_decided_in_this_method": true, "net_moment_μB_per_formula_unit": 0.0, "dimensions_of_bonding": 3, "is_polar": false, "nearest_neighbours_Å": {"Al–F": 1.79, "Cu–F": 1.9, "Cs–F": 3.06}, "neighbours": {"Cs": "13 F at 3.06 to 3.61 Å [3 more F at 3.78 Å]", "Cu": "6 F (2 at 1.90, 2 at 2.07 and 2 at 2.10 Å) [CuF₆ octahedron, uneven bonds, angles 84 to 104°]", "Al": "6 F (4 at 1.79 and 2 at 1.84 Å) [AlF₆ octahedron]", "F1": "2 Al at 1.84 Å (151° apart) and 2 Cs at 3.39 and 3.45 Å", "F2": "2 Cu at 1.90 Å (134° apart) and 3 Cs (1 at 3.12 and 2 at 3.61 Å)", "F3 and F4": "1 Al at 1.79 Å, 1 Cu at 2.07 to 2.10 Å (Al–F–Cu 131 to 136°) and 2 Cs at 3.06 to 3.34 Å"}, "shortest_distances_of_other_pairs_Å": {"Cu–Cu": 3.5, "Cu–Al": 3.52, "Al–Al": 3.57}, "lowest_mixture_of_other_formulas": [{"formula": "CsAlF4", "space_group": "P-62m", "share_of_atoms": 0.667, "formation_energy_eV_per_atom": -3.667, "structure_is_from": "the Materials Project"}, {"formula": "CuF2", "space_group": "P2_1/c", "share_of_atoms": 0.333, "formation_energy_eV_per_atom": -1.878, "structure_is_from": "the Materials Project"}], "energy_above_that_mixture_meV_per_atom": -34}, "notes_on_the_results": {"notes": ["Through its 6 F, Cu shares corners with 2 Cu (Cu–F–Cu 134°) and 4 Al. Through its 6 F, Al shares corners with 4 Cu and 2 Al (Al–F–Al 151°). That count leaves out Cs.", "Another structure of this formula, one from the Materials Project in space group Imma, lies 1 meV per atom above the crystal, which counts as a tie, and its volume is about 2% larger.", "The relaxed crystal is itself among the listed phases, one from the Materials Project, and the Materials Project or the COD lists a sample in its space group.", "Occupations of the d shells' natural orbitals, out of 1 for each spin, with U = 3 eV on Cu: Cu, majority 1.00 × 2, 0.99 × 3 and minority 1.00 × 4, 0.18.", "The electrons with a U may settle in several states, and this is the lowest that a search found in this cell.", "The band gap is direct, at the zone-boundary point k = (0.5, 0, 0). The valence bands are as high at Γ, to within 0.01 eV. Here k is in the reciprocal axes of the conventional cell."]}, "run_times": {"relaxation_and_ground_state": ["The learned potential PET-MAD, first guess at the structure, which DFT may not use (36 atoms): 14 s on 4 vCPUs (Intel Xeon).", "r²SCAN+U single point, 19 runs (spin-polarised): from 14 s (36 atoms, 24 k-points, light settings) to 55 s (36 atoms, 72 k-points) on 16 vCPUs, summing to 8.0 min.", "r²SCAN+U single point, 3 runs (36 atoms, light settings): from 17 s (24 k-points) to 62 s (18 k-points, spin-polarised) on 4 vCPUs (AMD EPYC), summing to 2.2 min.", "r²SCAN+U search for the lowest filling of the orbitals, 2 runs (36 atoms, spin-polarised, light settings): 52 s (8 k-points) and 5.0 min (4 k-points) on 4 vCPUs (AMD EPYC).", "r²SCAN+U relaxation (36 atoms, 24 k-points, spin-polarised, 7 steps): 32 s on 16 vCPUs (AMD EPYC).", "r²SCAN+U single point with band energies, 3 runs (36 atoms, 72 k-points, spin-polarised): from 51 s (bands at 8 k-points) to 2.2 min (bands at 55 k-points) on 16 vCPUs (AMD EPYC), summing to 4.1 min.", "Together these used 3.9 vCPU-hours."]}}